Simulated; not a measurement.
{"formula": "SrTi0.75Ru0.25O3", "space_group": "Pm-3m", "property": "random alloy", "of": {"alloy": "SrTi1-xRuxO3", "x": 0.25}, "method": {"name": "r²SCAN on a special quasirandom cell of 80 atoms, at 0 K and without the entropy of mixing; the gap is HSE06's without spin–orbit coupling, from that cell's highest filled level to its lowest empty one", "program": "The DFT code, and icet 4.0 for the arrangement", "known_error": "In our one test on a magnet of a 4d or 5d metal HSE06's gap was about 2 eV wider than the measured one, and in 44 magnetic insulators of 3d metals it missed by 0.7 eV on average."}, "notes": ["The gap is that of one small arrangement, whose outermost levels may lie on a few atoms, so it can differ in a larger cell.", "In our tests two codes' mixing energies differed by up to 1.3 meV per atom, which here would be 0.03 eV in the interaction parameter.", "Without a U, r²SCAN's gap in a compound with moments on an open d shell can be several times too narrow, or missing.", "HSE06 can hold up the moments of an open d shell, and open a false gap in a compound that is really a metal, or make a real gap far too wide.", "r²SCAN can choose the wrong magnetic order for an end member, or give one to a crystal that really has none.", "Spin–orbit coupling is left out, though it is strong on Ru, and can change or remove the moments, and with them the order and any gap.", "The cell holds only 4 Ru atoms, so it is a rough stand-in for a random alloy.", "The distances are means over each shared site's 6 nearest atoms.", "Our list of phases has no other structure of this formula, so none was compared."], "values": {"band_gap_eV": 1.09, "mixing_energy_meV_per_atom": -13.2, "interaction_parameter_eV_per_shared_site": -0.352, "formation_energy_eV_per_atom": -3.11, "net_spin_moment_μB_per_atom": 0.1, "mean_sizes_of_spin_moments_in_atomic_spheres_μB": {"Ru": 1.09}, "density_g_per_cm3": 5.46, "volume_Å3_per_atom": 11.96, "volume_above_vegards_law_percent": -0.3, "mean_nearest_neighbour_distances_Å": {"Ti–O": 1.96, "Ru–O": 1.97}}, "structure": {"cell": {"a": 3.911}, "sites": [["Sr", "1a", 0, 0, 0], [{"Ti": 0.75, "Ru": 0.25}, "1b", 0.5, 0.5, 0.5], ["O", "3c", 0, 0.5, 0.5]], "relaxed_in": "r²SCAN", "starting_structure": "one between the relaxed SrTiO3 and SrRuO3, both begun in the structure of SrTiO3, which is a measured one from the Crystallography Open Database"}, "ground_state": {"method": "r²SCAN", "program": "dft", "energy_above_hull_meV_per_atom": 0}, "notes_on_the_results": {"notes": ["By a learned potential, SrTiO3 would distort in this structure and gain 3 meV per atom. Its energy and volume leave that out, while the alloy's cell was free to distort, so the mixing energy may be too low, and the departure from Vegard's law may be the distortion's.", "By a learned potential, SrRuO3 would distort in this structure and gain 40 meV per atom. Its energy and volume leave that out, while the alloy's cell was free to distort, so the mixing energy may be too low, and the departure from Vegard's law may be the distortion's.", "Among measured and predicted phases the hull is of SrTiO3 (I4/mcm) and Sr2TiRuO6 (Fm-3m), and lies 13 meV per atom below the end members in this structure, from which the mixing energy is taken.", "The cell's spins were started in the ferromagnetic order that was found for SrRuO3. No other start was tried, so a lower state may exist, and a real alloy's spins may be disordered. The mixing energy is taken from each end member's own lowest state, which for SrTiO3 has no moments.", "The structure is the supercell's average, in SrTiO3's symmetry, and the atoms lie up to 0.22 Å from its sites. A learned potential took the relaxation's first steps, and DFT finished it.", "The formation energy is relative to fcc Sr (ferromagnetic in r²SCAN, unlike the real metal; the moments lower it by about 8 meV per atom), ω-Ti (lower in r²SCAN than its usual form), hcp Ru and O₂ molecules."]}, "run_times": {"this_property": ["r²SCAN single point, 13 runs: from 1 s (5 atoms, 500 k-points, light settings) to 17 s (20 atoms, 128 k-points, spin-polarised, light settings) on 4 vCPUs, summing to 80 s.", "r²SCAN single point, 2 runs (spin-polarised): 13 s (10 atoms, 810 k-points) and 24 s (20 atoms, 512 k-points) on 16 vCPUs (AMD EPYC).", "r²SCAN single point (80 atoms, 5×5×5 k-mesh, spin-polarised): 14 min on 32 vCPUs (AMD EPYC).", "r²SCAN relaxation, 2 runs (5 atoms): 11 s (128 k-points, 3 steps) and 12 s (686 k-points, spin-polarised, 5 steps) on 4 vCPUs.", "r²SCAN relaxation, 3 runs (spin-polarised): from 18 s (10 atoms, 294 k-points, 5 steps) to 2.1 h (80 atoms, 60 k-points, 6 steps) on 16 vCPUs, summing to 2.1 h.", "r²SCAN single point with band energies, 3 runs (5 atoms): from 5 s (128 k-points, bands at 4 k-points) to 13 s (2,048 k-points, bands at 140 k-points, spin-polarised) on 4 vCPUs, summing to 25 s.", "r²SCAN single point with band energies, 3 runs (80 atoms, 5×5×5 k-mesh, spin-polarised): from 27 min (bands at 15 k-points) to 54 min (bands at 119 k-points) on 32 vCPUs, summing to 1.9 h.", "The learned potential PET-MAD, first guess at the structure, which DFT may not use (5 atoms): 21 s on 4 vCPUs (Intel Xeon).", "The learned potential PET-OMat, relaxations of the shaken end members, with the choice of their supercell (80 atoms): 99 s on 4 vCPUs (Intel Xeon).", "icet and the learned potential PET-OMat, search for a special quasirandom structure, and its relaxation to start DFT from (80 atoms): 44 s on 4 vCPUs (Intel Xeon).", "r²SCAN relaxation, unconverged, 2 runs (80 atoms, 60 k-points, spin-polarised, 6 steps): 1.8 to 2.3 h each on 16 vCPUs (AMD EPYC).", "HSE06 single point with band energies (80 atoms, 8 k-points, bands at 3 k-points, spin-polarised): 3.7 h on 32 vCPUs (Intel Xeon).", "Together these used 286 vCPU-hours.", "Its runs, timed or not, include those on its pure end members."]}}